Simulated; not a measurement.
{"formula": "MnZrF6·5H2O", "space_group": "C2", "property": "dielectric response", "method": {"name": "r²SCAN+U+rVV10 (U = 1.7 eV on Mn) finite displacements for the vibrations and the Born charges, by forces and Berry phases, and HSE06 perturbation theory for the electronic permittivity, at 0 K, in its magnetic order", "program": "dft", "known_error": "In our tests of this method on magnetic insulators in which HSE06 gave a value, most of them with a U, the electronic permittivity was typically 5% from the measured one (12 crystals, whose mean errors reached 10%), and the static one typically 7% (15, many measured at room temperature, whose mean errors reached 21%), but no tested crystal was molecular or hydrogen-bonded or was made of layers or chains."}, "notes": ["Perturbation theory here doesn't take r²SCAN with spin, so the electronic permittivity is HSE06's, on the same structure.", "Harmonic stretches of bonds to H lie several per cent above the real ones.", "Any group that turns in the real crystal, and would add to the static permittivity, is held here in one orientation.", "The indices and the reflectance, at normal incidence, hold well below the gap and above the vibrations, and the polarisability is by Clausius and Mossotti's relation. A single permittivity is a mean over directions, and the single index and the reflectance follow from the mean electronic permittivity. The principal indices are listed lowest first, and the birefringence is their spread.", "Tensors have x along a and y in the plane of a and b, and a Born tensor is that of the atom at its site's listed position, with a row for each direction of the field. An element's sites are numbered in the structure's order.", "The listed frequencies are harmonic, at Γ and transverse, with each degenerate set given once. Stability away from Γ wasn't calculated.", "The static permittivity is for a cell that keeps its shape, so it leaves out any part from a piezoelectric strain.", "The remaining notes are on the crystal's structure and ground state.", "In our tests on five chlorides and bromides, the gap in r²SCAN with a U was up to 1.5 eV too narrow. We have tested no fluoride, whose gap may be several eV too narrow.", "r²SCAN+U+rVV10 can choose the wrong magnetic order, or give one to a crystal that really has none."], "caution": "Some of these results are doubtful; see the notes after them.", "values": {"static_permittivity": 6.78, "electronic_permittivity": 2.2, "ionic_permittivity": 4.58, "refractive_index": 1.48, "principal_refractive_indices": [1.469, 1.483, 1.496], "birefringence": 0.027, "reflectance_below_the_gap": 0.038, "electronic_polarisability_Å3_per_formula_unit": 14.4, "static_permittivity_tensor": [[5.87, 0, -0.69], [0, 9.19, 0], [-0.69, 0, 5.26]], "electronic_permittivity_tensor": [[2.24, 0, -0.01], [0, 2.2, 0], [-0.01, 0, 2.16]], "born_charges_e": [{"site": "Mn", "mean": 2.32, "tensor": [[2.36, 0, 0.06], [-0.02, 2.34, -0.01], [0, -0.03, 2.27]]}, {"site": "Zr1", "mean": 4.52, "tensor": [[4.45, 0, -0.18], [0, 4.98, 0], [-0.03, 0, 4.12]]}, {"site": "Zr2", "mean": 4.52, "tensor": [[4.4, 0, -0.07], [0, 5.0, 0], [0.02, 0, 4.16]]}, {"site": "O1", "mean": -1.12, "tensor": [[-1.08, -0.07, 0.11], [-0.07, -0.98, 0], [0.21, -0.02, -1.31]]}, {"site": "O2", "mean": -1.19, "tensor": [[-1.28, 0.05, -0.07], [0.04, -1.32, -0.04], [0.02, -0.1, -0.97]]}, {"site": "O3", "mean": -1.26, "tensor": [[-1.34, -0.07, 0.12], [-0.06, -1.36, 0.11], [0.19, 0.13, -1.09]]}, {"site": "O4", "mean": -1.05, "tensor": [[-1.22, -0.02, 0], [-0.02, -0.75, -0.02], [0.01, 0, -1.17]]}, {"site": "O5", "mean": -1.14, "tensor": [[-1.19, -0.06, 0.05], [-0.04, -1.1, 0.07], [-0.09, 0.02, -1.13]]}, {"site": "H1", "mean": 0.68, "tensor": [[1.35, 0.17, -0.21], [0.08, 0.31, 0.01], [-0.33, -0.03, 0.38]]}, {"site": "H2", "mean": 0.65, "tensor": [[1.28, -0.17, -0.06], [-0.09, 0.32, 0.04], [-0.19, 0.07, 0.35]]}, {"site": "H3", "mean": 0.61, "tensor": [[0.32, 0.02, -0.04], [0.02, 0.31, 0], [0.01, 0.04, 1.2]]}, {"site": "H4", "mean": 0.67, "tensor": [[0.38, 0.27, -0.21], [0.29, 0.86, -0.4], [-0.25, -0.43, 0.78]]}, {"site": "H5", "mean": 0.55, "tensor": [[0.38, -0.14, -0.13], [-0.16, 0.64, 0.3], [-0.16, 0.33, 0.63]]}, {"site": "H6", "mean": 0.54, "tensor": [[0.43, 0.06, 0.22], [0.07, 0.54, 0.05], [0.34, 0.07, 0.66]]}, {"site": "H7", "mean": 0.6, "tensor": [[0.39, -0.19, 0.12], [-0.24, 0.83, -0.36], [0.17, -0.31, 0.59]]}, {"site": "H8", "mean": 0.63, "tensor": [[1.22, -0.06, 0.01], [-0.03, 0.36, 0.02], [0.03, 0.03, 0.29]]}, {"site": "H9", "mean": 0.58, "tensor": [[0.4, 0.15, 0.1], [0.2, 0.74, 0.31], [0.16, 0.32, 0.6]]}, {"site": "H10", "mean": 0.59, "tensor": [[1.17, -0.01, 0.06], [-0.01, 0.33, 0.02], [-0.02, 0.02, 0.27]]}, {"site": "F1", "mean": -1.19, "tensor": [[-0.63, 0, 0.12], [0, -1.7, 0.03], [0.14, 0.02, -1.24]]}, {"site": "F2", "mean": -1.19, "tensor": [[-1.33, -0.04, 0.55], [-0.03, -0.8, 0.18], [0.47, 0.19, -1.44]]}, {"site": "F3", "mean": -1.21, "tensor": [[-1.31, -0.01, 0.42], [-0.02, -0.83, -0.24], [0.33, -0.26, -1.49]]}, {"site": "F4", "mean": -1.24, "tensor": [[-1.29, 0, -0.09], [0, -1.8, 0], [-0.1, 0, -0.62]]}, {"site": "F5", "mean": -1.18, "tensor": [[-1.71, 0.41, -0.51], [0.4, -0.97, 0.25], [-0.47, 0.21, -0.85]]}, {"site": "F6", "mean": -1.18, "tensor": [[-1.72, -0.42, -0.5], [-0.41, -0.97, -0.24], [-0.47, -0.22, -0.84]]}], "infrared_active_frequencies_cm-1": [52, 62, 63, 70, 79, 86, 97, 100, 102, 103, 114, 115, 117, 131, 133, 139, 143, 146, 149, 149, 156, 156, 166, 169, 173, 177, 189, 191, 192, 195, 216, 219, 224, 228, 231, 234, 235, 246, 248, 250, 255, 258, 265, 271, 278, 282, 287, 293, 305, 308, 313, 321, 321, 329, 338, 351, 360, 365, 368, 379, 381, 386, 392, 395, 395, 402, 407, 441, 462, 464, 472, 473, 485, 488, 505, 521, 538, 554, 560, 577, 577, 607, 609, 652, 658, 681, 710, 740, 756, 777, 801, 806, 816, 838, 842, 849, 863, 868, 887, 899, 922, 930, 944, 1050, 1080, 1598, 1623, 1640, 1641, 1645, 1659, 1659, 1663, 1665, 1679, 3157, 3159, 3238, 3240, 3264, 3265, 3304, 3305, 3362, 3367, 3385, 3402, 3407, 3423, 3473, 3484, 3534, 3537, 3667, 3672], "permittivity_that_each_adds": [0.02, 0.0, 0.11, 0.0, 0.17, 0.03, 0.21, 0.02, 0.19, 0.0, 0.03, 0.05, 0.0, 0.07, 0.01, 0.14, 0.12, 0.01, 0.0, 0.01, 0.04, 0.04, 0.01, 0.0, 0.2, 0.01, 0.02, 0.0, 0.13, 0.95, 0.02, 0.01, 0.0, 0.0, 0.01, 0.03, 0.05, 0.08, 0.13, 0.0, 0.03, 0.0, 0.01, 0.05, 0.11, 0.08, 0.02, 0.03, 0.01, 0.03, 0.0, 0.0, 0.05, 0.0, 0.02, 0.0, 0.05, 0.01, 0.04, 0.01, 0.0, 0.11, 0.02, 0.04, 0.03, 0.02, 0.03, 0.0, 0.0, 0.0, 0.0, 0.18, 0.02, 0.0, 0.2, 0.01, 0.0, 0.01, 0.0, 0.02, 0.01, 0.02, 0.02, 0.03, 0.0, 0.03, 0.01, 0.0, 0.02, 0.0, 0.03, 0.01, 0.0, 0.0, 0.01, 0.01, 0.0, 0.0, 0.03, 0.0, 0.0, 0.02, 0.0, 0.0, 0.0, 0.0, 0.0, 0.0, 0.0, 0.0, 0.0, 0.0, 0.0, 0.0, 0.0, 0.01, 0.0, 0.01, 0.0, 0.01, 0.01, 0.02, 0.0, 0.0, 0.0, 0.01, 0.0, 0.0, 0.01, 0.01, 0.0, 0.0, 0.0, 0.0, 0.0], "other_optical_frequencies_cm-1": [], "highest_polar_longitudinal_frequency_cm-1": 3682}, "structure": {"cell": {"a": 15.563, "b": 7.482, "c": 8.67, "beta": 122.87}, "sites": [["Mn", "4c", 0.2284, 0.0005, 0.771], ["Zr", "2a", 0, 0.2499, 0], ["Zr", "2a", 0, 0.7515, 0], ["O", "4c", 0.1226, 0.488, 0.503], ["O", "4c", 0.1286, 0.7693, 0.7163], ["O", "4c", 0.128, 0.2261, 0.7118], ["O", "4c", 0.2061, 0.9988, 0.5087], ["O", "4c", 0.2449, 0.5004, 0.9465], ["H", "4c", 0.0659, 0.2133, 0.7157], ["H", "4c", 0.0675, 0.7906, 0.7211], ["H", "4c", 0.076, 0.4896, 0.3689], ["H", "4c", 0.1145, 0.3109, 0.6128], ["H", "4c", 0.1143, 0.6031, 0.5467], ["H", "4c", 0.1407, 0.9762, 0.3959], ["H", "4c", 0.1694, 0.6789, 0.812], ["H", "4c", 0.1943, 0.0018, 0.0613], ["H", "4c", 0.2064, 0.3931, 0.8783], ["H", "4c", 0.239, 0.4908, 0.515], ["F", "4c", 0.0097, 0.5014, 0.1435], ["F", "4c", 0.0203, 0.1839, 0.2437], ["F", "4c", 0.0248, 0.8187, 0.2484], ["F", "4c", 0.0897, 1.0003, 0.0683], ["F", "4c", 0.1501, 0.6866, 0.1136], ["F", "4c", 0.1503, 0.315, 0.1129]], "relaxed_in": "r²SCAN+U+rVV10 (U = 1.7 eV on Mn)", "starting_structure": "a calculated one from the Materials Project"}, "ground_state": {"method": "r²SCAN+U+rVV10", "program": "dft", "energy_above_hull_meV_per_atom": 0, "magnetic_order": "antiferromagnetic"}, "notes_on_the_results": {"notes": ["Of the 4.58 that the ions add to the mean permittivity, 0.95 comes from the vibration at 195 cm⁻¹ (kinetic energy 55% F and 40% Zr). The lowest vibration that adds 0.1 or more is at 63 cm⁻¹ (44% O and 41% F), and adds 0.11. The polar vibrations' mean frequency, weighted by what each adds and taken over inverse squares, is 158 cm⁻¹.", "The lowest optical vibration's kinetic energy is 64% O, 13% H and 11% F, and the highest one's 94% H.", "The lowest vibration at Γ, at 52 cm⁻¹, is too near zero to tell whether the crystal would distort.", "For comparison, the crystal was relaxed again and calculated wholly in PBEsol, with a U of 3.9 eV on Mn, without dispersion forces. Its volume there is 0.9% larger. Its gap on the k-mesh is then 4.57 eV. That gives a mean electronic permittivity of 2.38 and a static one of 6.88, with the lowest vibration at 68 cm⁻¹. That relaxation, and any run in PBEsol with phonons or Berry phases, count in this record's times, but not in its values."]}, "run_times": {"this_property": ["r²SCAN+U+rVV10 finite-difference Γ-point phonons with their ground state (46 atoms, 3×3×3 k-mesh, spin-polarised): 39 min on 16 vCPUs (AMD EPYC).", "r²SCAN+U+rVV10 single point with Berry-phase polarisation, 139 runs (46 atoms, 3×3×3 k-mesh, spin-polarised): 11 to 56 s each on 16 vCPUs, summing to 44 min.", "HSE06 single point (46 atoms, 8 k-points, spin-polarised): 88 s on 16 vCPUs (Intel Xeon).", "HSE06 DFPT permittivity and Born charges with their ground state (46 atoms, 8 k-points, further k-points of its own for the field's response, spin-polarised): 16 min on 32 vCPUs (Intel Xeon).", "PBEsol+U single point (46 atoms, 3×3×3 k-mesh, spin-polarised): 10 s on 16 vCPUs (AMD EPYC).", "PBEsol+U relaxation, 2 runs (46 atoms, spin-polarised): 44 s (120 k-points, 2 steps) and 89 s (3×3×3 k-mesh, 9 steps) on 16 vCPUs.", "PBEsol+U single point with band energies, 2 runs (46 atoms, 120 k-points, spin-polarised): 67 s (bands at 68 k-points) and 81 s (bands at 133 k-points) on 16 vCPUs (AMD EPYC).", "PBEsol+U DFPT Γ-point phonons, permittivity and Born charges with their ground state (46 atoms, 3×3×3 k-mesh, further k-points of its own for the field's response, spin-polarised): 5.0 min on 16 vCPUs (AMD EPYC).", "Together these used 34 vCPU-hours."]}}